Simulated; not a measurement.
{"material": "amorphous SiO₂/largely crystalline HfO₂ with an oxide layer of 75% P and 25% Ga", "family": "dipole layers between amorphous silica and largely crystalline hafnia", "design": {"dopant": "P", "codopant": "Ga", "share": 25}, "added_cations_1e14_per_cm2": {"Ga": 1.81, "P": 5.44}, "method": "Learned potentials made this structure. NEP89 quenched the two films, and PET-MAD relaxed them, and then, with every mass set to 25 u, melted the middle of the stack at 5000 K, held it at 3200 K for 4.5 ps, cooled it to 1400 K in 9 ps and then to 100 K, and relaxed it. r²SCAN at 500 eV (PAW, Γ point, dipole correction) then relaxed it for up to 12 steps, towards 0.12 eV/Å. Atoms tagged 0 stayed where the potentials put them, and those tagged 2 moved as one body. The undoped stacks' and crystalline oxides' values were calculated beforehand in the DFT code, with the same PAW files. A threshold shift is the vacuum step of a blank, which is the same stack with a layer of HfO₂, less this stack's. In trials with P alone, no chain of bonds joined the silica to the hafnia in 3 of 16 cells. The shift of such a cell is that of two separate faces with the oxide between them, and not of a bonded gate stack.", "check_against_measurements": "This method missed its check: for six elements, differences between mean shifts were 0.32 V off, where 0.25 was allowed and predicting no change gives 0.44. That supports a large change's direction, and not its size. The other quantities are unchecked. No measured shift was compared for Ga. No measured shift was compared for P.", "limits": "There is no silicon channel, gate metal or fixed charge, and the layer was put at the interface by hand. The potentials have no explicit long-range electrostatics. PET-MAD's energies favour large dipoles more than r²SCAN's do, so it probably exaggerates differences between layers. The slab's free faces can set its gap. The melt's height is fixed by an assumed volume for each oxide, which the added thickness mostly repeats.", "note": "This is one small glass. Its step scatters from glass to glass by 0.6 to 1.2 V, depending on the layer, so only the mean of many is a prediction. A state's shares are as the DFT code divides it among the atoms, and another division would give other shares.", "zero_of_the_shifts": "The blank only adds HfO₂ to HfO₂, which should shift nothing, yet its vacuum step lies 0.26 ± 0.05 V from that of the stack with no layer, for an unknown cause. So the zero of these shifts is unsure by about that much, and those from the blank were mostly more negative than the measured ones.", "threshold_shift_of_all_cells_V": {"mean": -0.287, "standard_error": 0.1, "cells": 124, "mean_from_the_stack_with_no_layer": -0.021}, "r2SCAN": {"vacuum_step_hafnia_less_silica_eV": -0.224, "slab_gap_eV": 4.074, "highest_filled_state_shares": {"O": 0.95, "Si": 0.0, "Hf": 0.05, "P": 0.0, "Ga": 0.0}, "lowest_empty_state_shares": {"O": 0.63, "Si": 0.28, "Hf": 0.03, "P": 0.03, "Ga": 0.03}, "threshold_shift_V": -0.879, "largest_force_left_eV_per_angstrom": 0.113, "dopants": {"Ga": {"effective_coordination_number": 4.01, "oxygen_bond_angstrom": 1.848, "share_of_its_oxygens_on_Si": 0.0, "share_of_its_oxygens_on_Hf": 0.62}, "P": {"effective_coordination_number": 3.84, "oxygen_bond_angstrom": 1.535, "share_of_its_oxygens_on_Si": 0.27, "share_of_its_oxygens_on_Hf": 0.41}}, "Si_O_Si_bridges": 45, "oxygens_on_one_Si": 6, "O_O_bonds": 0}, "structure_from_the_learned_potentials": {"cell_angstrom": [10.5, 10.5, 30.0], "elements": "O Si O Si O O Si Si O Si O Si O O O O Si O O O O Si Si O O O Si O O O O O Si O O O O Si O O O O Si O O Si Si Si O O O Si O O Si O O O O O O Si Si O O O O O Si Si Si Si O O O O O Hf O Hf O Hf O O O O Hf O O O Hf O O O Hf Hf O O O O O Hf O O O Hf O O O O O Hf Hf Hf Hf Hf Hf O O Hf O O O O Hf Hf O Hf O O Hf O Hf O O O O Hf Hf Hf O O O O O P O Ga O O P P O O P O O O O P O O O O P Ga O O O O", "tags": "11000111100000111010100001100110101010001001010000001100100111111111110012121112111122121221121111122122122212211212212221221212222211112212121111111111111111111111111111", "positions_angstrom": [[2.578, 10.05, 12.703], [6.515, 3.558, 11.048], [5.775, 4.204, 5.613], [0.482, 7.724, 6.256], [7.397, 4.171, 7.622], [2.872, 3.796, 10.063], [5.654, 9.425, 10.974], [6.551, 1.186, 12.67], [7.323, 3.897, 12.421], [7.151, 4.893, 6.176], [1.87, 5.605, 8.491], [2.647, 4.184, 8.502], [4.549, 8.046, 6.514], [10.038, 4.964, 7.487], [7.047, 2.768, 9.73], [6.247, 5.125, 10.49], [6.331, 6.656, 9.89], [0.224, 9.252, 5.711], [7.712, 7.514, 9.604], [6.677, 8.81, 7.627], [5.685, 2.292, 11.776], [1.114, 0.074, 6.164], [10.056, 5.0, 5.856], [2.691, 8.866, 8.417], [0.391, 0.531, 7.532], [1.201, 4.694, 11.983], [2.62, 3.942, 11.663], [0.072, 7.45, 7.831], [1.223, 1.496, 5.383], [10.224, 5.692, 10.012], [0.298, 1.087, 12.206], [8.544, 4.627, 5.352], [2.825, 9.501, 9.891], [0.797, 4.043, 5.376], [2.578, 2.346, 12.155], [3.434, 2.932, 5.667], [6.87, 10.011, 10.059], [5.918, 7.465, 7.145], [4.088, 4.281, 7.766], [10.306, 6.548, 5.374], [2.846, 4.127, 15.135], [8.363, 1.619, 7.717], [0.286, 5.98, 8.512], [9.648, 3.326, 11.261], [2.669, 10.062, 6.217], [7.667, 5.302, 13.123], [9.507, 0.617, 8.34], [7.537, 9.067, 8.972], [5.611, 6.534, 8.437], [2.092, 7.518, 6.204], [8.942, 9.605, 8.444], [4.738, 3.371, 6.57], [8.129, 1.273, 12.182], [9.654, 1.125, 9.882], [7.131, 2.637, 8.107], [1.788, 3.089, 7.629], [9.078, 5.703, 12.371], [5.706, 2.26, 7.34], [6.842, 6.506, 6.208], [6.254, 6.184, 12.989], [4.334, 9.938, 10.222], [9.513, 1.696, 11.388], [4.589, 6.203, 13.06], [5.595, 7.774, 10.877], [3.814, 4.958, 12.285], [5.92, 10.191, 12.377], [6.071, 10.235, 16.316], [1.98, 0.335, 10.309], [1.875, 0.869, 11.87], [10.161, 4.87, 11.425], [1.808, 2.898, 5.992], [3.081, 8.616, 6.852], [8.879, 5.349, 20.947], [1.997, 8.987, 24.644], [8.987, 2.628, 20.654], [5.497, 8.985, 24.64], [5.574, 5.478, 21.072], [0.103, 6.502, 20.511], [8.978, 0.121, 20.998], [3.748, 2.587, 24.206], [1.293, 2.896, 20.58], [3.867, 0.95, 20.323], [1.321, 3.398, 17.469], [4.805, 7.815, 16.91], [3.75, 4.057, 22.816], [7.249, 4.056, 22.825], [5.7, 3.497, 18.337], [2.006, 6.544, 24.589], [5.385, 7.777, 19.945], [0.247, 4.06, 22.828], [7.247, 2.583, 24.211], [9.305, 9.567, 17.134], [7.186, 7.611, 18.235], [8.997, 6.543, 24.596], [3.966, 6.404, 20.464], [0.151, 1.278, 20.605], [5.615, 0.13, 21.057], [9.02, 7.619, 19.893], [2.043, 5.555, 20.859], [2.001, 3.736, 24.636], [7.251, 1.331, 22.625], [5.794, 9.196, 18.193], [3.756, 6.585, 22.63], [0.24, 1.334, 22.63], [0.145, 5.011, 19.137], [5.5, 5.174, 23.113], [0.245, 9.305, 22.831], [7.25, 6.583, 22.634], [7.528, 2.494, 18.642], [3.746, 9.305, 22.824], [8.995, 3.734, 24.644], [8.844, 3.997, 19.227], [2.04, 4.021, 19.243], [3.749, 7.836, 24.217], [1.549, 1.264, 17.543], [0.247, 7.839, 24.224], [8.997, 5.175, 23.12], [4.24, 10.16, 18.87], [5.498, 1.291, 24.576], [7.247, 7.835, 24.22], [3.746, 1.33, 22.625], [1.984, 0.319, 20.976], [7.249, 9.303, 22.826], [5.499, 6.541, 24.59], [9.092, 7.816, 17.746], [0.246, 2.587, 24.214], [6.318, 1.37, 14.306], [5.498, 10.419, 23.107], [0.249, 6.586, 22.639], [8.995, 8.986, 24.648], [1.996, 10.422, 23.113], [5.495, 3.733, 24.637], [7.131, 6.671, 20.221], [7.281, 10.464, 18.847], [8.807, 4.235, 17.002], [2.997, 2.066, 18.733], [1.996, 1.295, 24.581], [8.996, 10.423, 23.114], [7.267, 1.276, 20.456], [2.0, 5.176, 23.114], [3.945, 4.823, 19.152], [8.993, 1.292, 24.587], [2.972, 7.695, 18.522], [5.363, 2.418, 19.977], [4.858, 4.584, 16.678], [3.309, 7.696, 16.889], [9.36, 6.53, 16.184], [1.206, 3.401, 15.634], [0.56, 7.503, 18.414], [5.687, 2.176, 16.665], [9.151, 5.064, 15.79], [2.453, 8.438, 12.524], [7.97, 5.082, 14.726], [10.367, 4.485, 15.026], [6.498, 1.142, 15.876], [3.868, 7.706, 12.848], [8.007, 1.344, 16.106], [1.509, 9.851, 18.495], [1.345, 1.589, 15.645], [3.795, 5.113, 15.781], [2.449, 8.649, 16.203], [2.9, 6.164, 16.584], [2.387, 8.303, 10.939], [1.344, 7.824, 13.231], [1.626, 8.449, 18.991], [8.631, 0.668, 17.709], [10.227, 1.386, 18.469], [7.051, 4.99, 19.018], [1.607, 8.163, 20.48], [4.422, 5.96, 14.665]]}, "structure_after_r2SCAN": {"cell_angstrom": [10.5, 10.5, 30.0], "elements": "O Si O Si O O Si Si O Si O Si O O O O Si O O O O Si Si O O O Si O O O O O Si O O O O Si O O O O Si O O Si Si Si O O O Si O O Si O O O O O O Si Si O O O O O Si Si Si Si O O O O O Hf O Hf O Hf O O O O Hf O O O Hf O O O Hf Hf O O O O O Hf O O O Hf O O O O O Hf Hf Hf Hf Hf Hf O O Hf O O O O Hf Hf O Hf O O Hf O Hf O O O O Hf Hf Hf O O O O O P O Ga O O P P O O P O O O O P O O O O P Ga O O O O", "tags": "11000111100000111010100001100110101010001001010000001100100111111111110012121112111122121221121111122122122212211212212221221212222211112212121111111111111111111111111111", "positions_angstrom": [[2.504, 10.091, 12.672], [6.474, 3.586, 10.983], [5.775, 4.204, 5.613], [0.482, 7.724, 6.256], [7.397, 4.171, 7.622], [2.842, 3.772, 10.045], [5.607, 9.462, 10.915], [6.464, 1.244, 12.548], [7.235, 3.927, 12.374], [7.151, 4.893, 6.176], [1.87, 5.605, 8.491], [2.647, 4.184, 8.502], [4.549, 8.046, 6.514], [10.038, 4.964, 7.487], [7.087, 2.787, 9.712], [6.213, 5.133, 10.421], [6.314, 6.678, 9.882], [0.224, 9.252, 5.711], [7.704, 7.524, 9.621], [6.677, 8.81, 7.627], [5.601, 2.328, 11.63], [1.114, 0.074, 6.164], [10.056, 5.0, 5.856], [2.691, 8.866, 8.417], [0.391, 0.531, 7.532], [1.159, 4.714, 11.946], [2.583, 3.974, 11.637], [0.072, 7.45, 7.831], [1.223, 1.496, 5.383], [10.2, 5.71, 9.99], [0.244, 1.132, 12.19], [8.544, 4.627, 5.352], [2.773, 9.556, 9.871], [0.797, 4.043, 5.376], [2.534, 2.389, 12.15], [3.434, 2.932, 5.667], [6.836, 10.035, 10.011], [5.918, 7.465, 7.145], [4.088, 4.281, 7.766], [10.306, 6.548, 5.374], [2.634, 4.342, 14.77], [8.363, 1.619, 7.717], [0.286, 5.98, 8.512], [9.599, 3.354, 11.222], [2.669, 10.062, 6.217], [7.578, 5.366, 13.007], [9.507, 0.617, 8.34], [7.537, 9.067, 8.972], [5.611, 6.534, 8.437], [2.092, 7.518, 6.204], [8.942, 9.605, 8.444], [4.738, 3.371, 6.57], [8.057, 1.317, 12.106], [9.652, 1.139, 9.867], [7.131, 2.637, 8.107], [1.788, 3.089, 7.629], [9.005, 5.733, 12.281], [5.706, 2.26, 7.34], [6.842, 6.506, 6.208], [6.211, 6.285, 12.8], [4.288, 9.986, 10.182], [9.466, 1.73, 11.36], [4.551, 6.29, 12.908], [5.534, 7.816, 10.802], [3.781, 5.035, 12.15], [5.87, 10.228, 12.312], [5.896, 10.367, 16.049], [1.941, 0.398, 10.289], [1.821, 0.92, 11.86], [10.121, 4.89, 11.398], [1.808, 2.898, 5.992], [3.081, 8.616, 6.852], [8.701, 5.477, 20.619], [1.808, 9.105, 24.314], [8.837, 2.734, 20.358], [5.308, 9.103, 24.31], [5.382, 5.635, 20.746], [-0.063, 6.607, 20.19], [8.797, 0.227, 20.659], [3.559, 2.706, 23.876], [1.153, 2.977, 20.254], [3.681, 1.069, 20.01], [1.176, 3.492, 17.13], [4.655, 7.972, 16.56], [3.561, 4.175, 22.485], [7.06, 4.174, 22.494], [5.48, 3.635, 18.122], [1.817, 6.662, 24.258], [5.202, 7.906, 19.606], [0.058, 4.178, 22.497], [7.058, 2.701, 23.88], [9.18, 9.675, 16.822], [7.029, 7.741, 17.906], [8.808, 6.661, 24.265], [3.762, 6.552, 20.162], [-0.022, 1.372, 20.28], [5.432, 0.231, 20.716], [8.85, 7.739, 19.582], [1.849, 5.656, 20.546], [1.812, 3.854, 24.306], [7.062, 1.449, 22.294], [5.624, 9.318, 17.912], [3.567, 6.704, 22.3], [0.051, 1.452, 22.299], [-0.026, 5.112, 18.824], [5.311, 5.293, 22.782], [0.056, 9.424, 22.5], [7.061, 6.702, 22.303], [7.312, 2.626, 18.4], [3.557, 9.424, 22.493], [8.806, 3.853, 24.314], [8.659, 4.105, 18.947], [1.853, 4.134, 18.934], [3.56, 7.955, 23.886], [1.434, 1.361, 17.21], [0.058, 7.957, 23.893], [8.808, 5.294, 22.79], [4.056, 10.295, 18.532], [5.31, 1.41, 24.246], [7.058, 7.954, 23.89], [3.557, 1.449, 22.294], [1.803, 0.413, 20.651], [7.06, 9.421, 22.495], [5.31, 6.66, 24.259], [8.938, 7.941, 17.465], [0.057, 2.706, 23.884], [6.139, 1.541, 14.121], [5.309, 10.537, 22.777], [0.06, 6.704, 22.308], [8.806, 9.105, 24.318], [1.807, 10.541, 22.782], [5.306, 3.852, 24.306], [6.941, 6.798, 19.903], [7.125, 10.576, 18.533], [8.705, 4.265, 16.777], [2.856, 2.189, 18.399], [1.807, 1.414, 24.25], [8.807, 10.541, 22.783], [7.084, 1.388, 20.15], [1.811, 5.294, 22.784], [3.743, 4.958, 18.886], [8.804, 1.411, 24.257], [2.818, 7.848, 18.161], [5.159, 2.557, 19.748], [4.518, 4.626, 16.49], [3.158, 7.902, 16.541], [9.309, 6.572, 15.991], [1.074, 3.483, 15.303], [0.41, 7.621, 18.147], [5.502, 2.304, 16.449], [9.041, 5.124, 15.593], [2.378, 8.488, 12.478], [7.801, 5.201, 14.61], [10.178, 4.521, 14.739], [6.326, 1.284, 15.676], [3.815, 7.789, 12.75], [7.835, 1.486, 15.872], [1.325, 9.969, 18.21], [1.27, 1.676, 15.303], [3.59, 5.247, 15.519], [2.328, 8.901, 15.88], [2.709, 6.388, 16.193], [2.291, 8.365, 10.897], [1.294, 7.839, 13.187], [1.486, 8.569, 18.696], [8.503, 0.761, 17.424], [10.088, 1.511, 18.138], [6.865, 5.123, 18.707], [1.547, 8.246, 20.177], [4.443, 6.008, 14.495]]}, "run_times": ["melt and quench of 2 cells with the learned potential PET-MAD, 64 runs (170 atoms): 2,056 to 5,456 s each on 4 vCPUs (AMD EPYC, Intel Xeon).", "r²SCAN relaxation, 127 runs (170 atoms): 117 to 1,226 s each on 16 vCPUs (AMD EPYC, Intel Xeon).", "HSE06 single point, 4 runs (170 atoms): 515 to 1,251 s each on 16 vCPUs (AMD EPYC, Intel Xeon)."]}